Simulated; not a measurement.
{"formula": "YAl3Ge3", "space_group": "R-3", "property": "orbital make-up of the electronic states", "method": {"name": "r²SCAN, with Löwdin's projections of the states", "program": "our DFT code", "known_error": "In our tests on 61 crystals, our DFT code and VASP agreed within 0.05 eV on a centre and 1 point on a share nine times in ten, but another choice of orbitals often changes a share by 10 to 60% of itself, and typically moves a centre by 0.1 eV, or by 0.3 for an early metal's d and 0.7 for a metal's p."}, "notes": ["Our DFT code projects the states on free atoms' orbitals, made orthogonal by Löwdin's method, and our own script averages over energy, so counts and shares are approximate.", "A shell's centre is the mean energy of the middle 80% of its filled states, over all its element's atoms, and its marks are the means around their 10% and 90% points. Its count includes its share of the bonds, so a formally empty shell has one too.", "Energies are from the Fermi level, and states are counted down to −17 eV. A shell may have gaps between its marks, so its centre is a mean and needn't be a level. Weight in a distant band can pull a mark far out, and the centre too.", "Densities of states are of both spins, and are converged to about 5%, except beside narrow peaks and in dips. Those at the Fermi level are averaged over about 0.1 eV, so beside a steep edge they take in its tail.", "The rest of the states lies in shells that aren't named, such as most elements' outer s, or in no orbital, as between the atoms. Most metals' empty p shells aren't projected on, so their neighbours' counts and shares take in part of that weight.", "The d shell of Y is wide enough to take in part of the neighbours' states, so its weight in the filled states and at the Fermi level can be too high."], "values": {"filled_shells": {"Y 4d": {"electrons_per_atom": 1.9, "centre_eV": -3.1, "lower_mark_eV": -7.9, "upper_mark_eV": -1.1}, "Al 3p": {"electrons_per_atom": 1.8, "centre_eV": -4.77, "lower_mark_eV": -9.9, "upper_mark_eV": -1.6}, "Ge 4s": {"electrons_per_atom": 1.3, "centre_eV": -8.88, "lower_mark_eV": -10.8, "upper_mark_eV": -4.1}, "Ge 4p": {"electrons_per_atom": 3.2, "centre_eV": -3.01, "lower_mark_eV": -5.8, "upper_mark_eV": -1.0}}, "states_at_the_fermi_level_per_eV_per_atom": 0.11, "mean_states_per_eV_per_atom_in_ranges_from_the_fermi_level": {"−1.5 to 0 eV": 0.28, "−0.3 to 0 eV": 0.07, "0 to 0.3 eV": 0.15, "0 to 1.5 eV": 0.31}, "shares_at_the_fermi_level_percent": {"Ge 4p": 34, "Y 4d": 25, "Al 3p": 16, "Ge 4s": 5, "the rest": 21}, "states_at_the_fermi_level_per_eV_per_atom_of_its_element": {"Y 4d": 0.19, "Al 3p": 0.041, "Ge 4s": 0.012, "Ge 4p": 0.088}}, "structure": {"cell": {"a": 7.178, "c": 20.604}, "sites": [["Y", "6c", 0, 0, 0.1662], ["Al", "18f", 0.0027, 0.3339, 0.6224], ["Ge", "18f", 0.0016, 0.3314, 0.4169]], "relaxed_in": "r²SCAN", "starting_structure": "a calculated one from the Alexandria database"}, "ground_state": {"method": "r²SCAN", "program": "our DFT code", "energy_above_hull_meV_per_atom": 0, "magnetic_order": "none"}, "notes_on_the_results": {"notes": ["Within 1.5 eV of the Fermi level the density of states, per eV and atom and averaged over about 0.1 eV, is highest (0.63) at the lower end of that range. Within 1.5 eV of the Fermi level it is lowest (0.065) at −0.15 eV."]}, "run_times": {"this_property": ["Our DFT code, r²SCAN single point with density of states (14 atoms, 6×6×6 k-mesh, 11×11×11 k-mesh for the density of states): 31 s on 16 vCPUs (AMD EPYC)."]}}